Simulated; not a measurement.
{"formula": "CaB2O4", "space_group": "Pbcn", "property": "infrared spectrum", "method": {"name": "r²SCAN, from the harmonic vibrations at Γ and the Born charges", "program": "dft", "known_error": "In our tests of r²SCAN on 200 measured infrared and Raman lines of 41 crystals, half of the frequencies were within 1.6% and nine in ten within 7%, soft ones worst, but no intensity was compared with a measurement."}, "notes": ["By symmetry, the optical modes are 10Ag + 11B1g + 10B2g + 11B3g, seen in Raman spectra alone; 10B1u + 9B2u + 10B3u, seen in infrared spectra alone; and 10Au, seen in neither.", "Only a few kinds of bond are examined in naming a mode's motion, so it may also stretch others.", "The lines are at their harmonic, transverse frequencies. Stability away from Γ wasn't calculated. Intensities are areas, averaged over directions and for a mole of the formula as it's written. A relative one has the largest as 100, and is null where symmetry forbids the line. Brackets give the direction of the field that is absorbed. Only the main shares of the kinetic energy are given.", "The remaining notes are on the crystal's structure and ground state.", "A real form can lie above another if it is made at high pressure or temperature. DFT can also misrank two forms, as r²SCAN puts rutile above anatase, and hcp Co above bcc.", "The gap in r²SCAN is typically 20 to 30% too narrow, by our tests."], "caution": "Some of these results are doubtful; see the notes after them.", "values": {"infrared_active_lines": 29, "strongest_line_cm-1": 1421, "its_intensity_km_per_mol": 2358, "total_intensity_km_per_mol": 5941, "highest_polar_longitudinal_frequency_cm-1": 1603, "lines": [{"frequency_cm-1": 74, "symmetry": "B3u (∥ a)", "relative_intensity": 0, "raman_active": false, "kinetic_energy": "Ca 50%, O 46%"}, {"frequency_cm-1": 86, "symmetry": "B1u (∥ c)", "relative_intensity": 0, "raman_active": false, "kinetic_energy": "O 78%, B 21%"}, {"frequency_cm-1": 95, "symmetry": "B3g", "relative_intensity": null, "raman_active": true, "kinetic_energy": "O 78%, B 18%"}, {"frequency_cm-1": 99, "symmetry": "Ag", "relative_intensity": null, "raman_active": true, "kinetic_energy": "O 70%, B 23%"}, {"frequency_cm-1": 117, "symmetry": "B1g", "relative_intensity": null, "raman_active": true, "kinetic_energy": "O 56%, Ca 31%"}, {"frequency_cm-1": 119, "symmetry": "B2u (∥ b)", "relative_intensity": 0, "raman_active": false, "kinetic_energy": "O 75%, B 21%"}, {"frequency_cm-1": 131, "symmetry": "Ag", "relative_intensity": null, "raman_active": true, "kinetic_energy": "O 63%, B 21%, Ca 16%"}, {"frequency_cm-1": 132, "symmetry": "Au", "relative_intensity": null, "raman_active": false, "kinetic_energy": "Ca 81%, O 17%"}, {"frequency_cm-1": 137, "symmetry": "B3g", "relative_intensity": null, "raman_active": true, "kinetic_energy": "O 72%, B 25%"}, {"frequency_cm-1": 150, "symmetry": "B1u (∥ c)", "relative_intensity": 1, "raman_active": false, "kinetic_energy": "O 60%, Ca 33%"}, {"frequency_cm-1": 156, "symmetry": "Au", "relative_intensity": null, "raman_active": false, "kinetic_energy": "O 74%, Ca 17%"}, {"frequency_cm-1": 165, "symmetry": "B2g", "relative_intensity": null, "raman_active": true, "kinetic_energy": "Ca 91%"}, {"frequency_cm-1": 172, "symmetry": "B2u (∥ b)", "relative_intensity": 8, "raman_active": false, "kinetic_energy": "Ca 62%, O 29%"}, {"frequency_cm-1": 174, "symmetry": "B1g", "relative_intensity": null, "raman_active": true, "kinetic_energy": "O 81%, Ca 18%"}, {"frequency_cm-1": 175, "symmetry": "Ag", "relative_intensity": null, "raman_active": true, "kinetic_energy": "Ca 72%, O 24%"}, {"frequency_cm-1": 178, "symmetry": "B2g", "relative_intensity": null, "raman_active": true, "kinetic_energy": "O 95%"}, {"frequency_cm-1": 179, "symmetry": "B3g", "relative_intensity": null, "raman_active": true, "kinetic_energy": "Ca 61%, O 37%"}, {"frequency_cm-1": 180, "symmetry": "B3u (∥ a)", "relative_intensity": 0, "raman_active": false, "kinetic_energy": "O 88%"}, {"frequency_cm-1": 192, "symmetry": "Au", "relative_intensity": null, "raman_active": false, "kinetic_energy": "O 88%"}, {"frequency_cm-1": 206, "symmetry": "B1g", "relative_intensity": null, "raman_active": true, "kinetic_energy": "Ca 52%, O 40%"}, {"frequency_cm-1": 208, "symmetry": "B2g", "relative_intensity": null, "raman_active": true, "kinetic_energy": "O 73%, B 25%"}, {"frequency_cm-1": 227, "symmetry": "B3u (∥ a)", "relative_intensity": 7, "raman_active": false, "kinetic_energy": "Ca 48%, O 48%"}, {"frequency_cm-1": 228, "symmetry": "B3g", "relative_intensity": null, "raman_active": true, "kinetic_energy": "O 59%, Ca 30%"}, {"frequency_cm-1": 232, "symmetry": "B1g", "relative_intensity": null, "raman_active": true, "kinetic_energy": "O 68%, Ca 21%"}, {"frequency_cm-1": 249, "symmetry": "B1u (∥ c)", "relative_intensity": 2, "raman_active": false, "kinetic_energy": "O 50%, Ca 43%"}, {"frequency_cm-1": 268, "symmetry": "B1u (∥ c)", "relative_intensity": 5, "raman_active": false, "kinetic_energy": "Ca 56%, O 42%"}, {"frequency_cm-1": 287, "symmetry": "B2g", "relative_intensity": null, "raman_active": true, "kinetic_energy": "O 86%"}, {"frequency_cm-1": 287, "symmetry": "B3g", "relative_intensity": null, "raman_active": true, "kinetic_energy": "Ca 87%"}, {"frequency_cm-1": 294, "symmetry": "B1g", "relative_intensity": null, "raman_active": true, "kinetic_energy": "Ca 74%, O 24%"}, {"frequency_cm-1": 294, "symmetry": "Ag", "relative_intensity": null, "raman_active": true, "kinetic_energy": "O 90%"}, {"frequency_cm-1": 303, "symmetry": "B3u (∥ a)", "relative_intensity": 6, "raman_active": false, "kinetic_energy": "Ca 55%, O 39%"}, {"frequency_cm-1": 304, "symmetry": "B2u (∥ b)", "relative_intensity": 1, "raman_active": false, "kinetic_energy": "O 90%"}, {"frequency_cm-1": 323, "symmetry": "Au", "relative_intensity": null, "raman_active": false, "kinetic_energy": "O 89%"}, {"frequency_cm-1": 330, "symmetry": "Ag", "relative_intensity": null, "raman_active": true, "kinetic_energy": "O 92%"}, {"frequency_cm-1": 336, "symmetry": "B3g", "relative_intensity": null, "raman_active": true, "kinetic_energy": "O 81%"}, {"frequency_cm-1": 346, "symmetry": "B2u (∥ b)", "relative_intensity": 1, "raman_active": false, "kinetic_energy": "O 91%"}, {"frequency_cm-1": 352, "symmetry": "B1u (∥ c)", "relative_intensity": 1, "raman_active": false, "kinetic_energy": "O 61%, Ca 34%"}, {"frequency_cm-1": 369, "symmetry": "B3u (∥ a)", "relative_intensity": 0, "raman_active": false, "kinetic_energy": "O 93%"}, {"frequency_cm-1": 371, "symmetry": "Au", "relative_intensity": null, "raman_active": false, "kinetic_energy": "O 91%"}, {"frequency_cm-1": 384, "symmetry": "B2g", "relative_intensity": null, "raman_active": true, "kinetic_energy": "O 96%"}, {"frequency_cm-1": 386, "symmetry": "B1g", "relative_intensity": null, "raman_active": true, "kinetic_energy": "O 92%"}, {"frequency_cm-1": 636, "symmetry": "B2u (∥ b)", "relative_intensity": 6, "raman_active": false, "kinetic_energy": "O 68%, B 32%"}, {"frequency_cm-1": 641, "symmetry": "B3g", "relative_intensity": null, "raman_active": true, "kinetic_energy": "O 68%, B 31%"}, {"frequency_cm-1": 643, "symmetry": "B1u (∥ c)", "relative_intensity": 0, "raman_active": false, "kinetic_energy": "O 68%, B 31%"}, {"frequency_cm-1": 644, "symmetry": "Ag", "relative_intensity": null, "raman_active": true, "kinetic_energy": "O 69%, B 31%"}, {"frequency_cm-1": 660, "symmetry": "B3u (∥ a)", "relative_intensity": 0, "raman_active": false, "kinetic_energy": "B 78%, O 22%"}, {"frequency_cm-1": 662, "symmetry": "B2g", "relative_intensity": null, "raman_active": true, "kinetic_energy": "B 78%, O 22%"}, {"frequency_cm-1": 667, "symmetry": "B1g", "relative_intensity": null, "raman_active": true, "kinetic_energy": "B 70%, O 29%"}, {"frequency_cm-1": 669, "symmetry": "Au", "relative_intensity": null, "raman_active": false, "kinetic_energy": "B 67%, O 33%"}, {"frequency_cm-1": 670, "symmetry": "Ag", "relative_intensity": null, "raman_active": true, "kinetic_energy": "B 67%, O 33%"}, {"frequency_cm-1": 671, "symmetry": "B1u (∥ c)", "relative_intensity": 12, "raman_active": false, "kinetic_energy": "B 68%, O 32%"}, {"frequency_cm-1": 709, "symmetry": "B2u (∥ b)", "relative_intensity": 4, "raman_active": false, "kinetic_energy": "O 69%, B 31%"}, {"frequency_cm-1": 711, "symmetry": "B3g", "relative_intensity": null, "raman_active": true, "kinetic_energy": "O 68%, B 32%"}, {"frequency_cm-1": 720, "symmetry": "B1g", "relative_intensity": null, "raman_active": true, "kinetic_energy": "O 70%, B 30%"}, {"frequency_cm-1": 720, "symmetry": "Au", "relative_intensity": null, "raman_active": false, "kinetic_energy": "O 69%, B 31%"}, {"frequency_cm-1": 726, "symmetry": "B3u (∥ a)", "relative_intensity": 0, "raman_active": false, "kinetic_energy": "O 76%, B 24%"}, {"frequency_cm-1": 727, "symmetry": "B2g", "relative_intensity": null, "raman_active": true, "kinetic_energy": "O 77%, B 23%"}, {"frequency_cm-1": 733, "symmetry": "Ag", "relative_intensity": null, "raman_active": true, "kinetic_energy": "O 80%, B 20%"}, {"frequency_cm-1": 733, "symmetry": "B1u (∥ c)", "relative_intensity": 2, "raman_active": false, "kinetic_energy": "O 80%, B 20%"}, {"frequency_cm-1": 764, "symmetry": "B3g", "relative_intensity": null, "raman_active": true, "kinetic_energy": "B 51%, O 49%"}, {"frequency_cm-1": 766, "symmetry": "B2u (∥ b)", "relative_intensity": 0, "raman_active": false, "kinetic_energy": "B 51%, O 49%"}, {"frequency_cm-1": 1089, "symmetry": "B3u (∥ a)", "relative_intensity": 0, "raman_active": false, "kinetic_energy": "O 97%", "motion": "stretches B–O"}, {"frequency_cm-1": 1090, "symmetry": "B2g", "relative_intensity": null, "raman_active": true, "kinetic_energy": "O 98%", "motion": "stretches B–O"}, {"frequency_cm-1": 1091, "symmetry": "Au", "relative_intensity": null, "raman_active": false, "kinetic_energy": "O 100%", "motion": "stretches B–O"}, {"frequency_cm-1": 1091, "symmetry": "B1g", "relative_intensity": null, "raman_active": true, "kinetic_energy": "O 100%", "motion": "stretches B–O"}, {"frequency_cm-1": 1162, "symmetry": "B3g", "relative_intensity": null, "raman_active": true, "kinetic_energy": "B 52%, O 48%", "motion": "stretches B–O"}, {"frequency_cm-1": 1162, "symmetry": "B2u (∥ b)", "relative_intensity": 85, "raman_active": false, "kinetic_energy": "B 52%, O 48%", "motion": "stretches B–O"}, {"frequency_cm-1": 1163, "symmetry": "Ag", "relative_intensity": null, "raman_active": true, "kinetic_energy": "B 52%, O 48%", "motion": "stretches B–O"}, {"frequency_cm-1": 1164, "symmetry": "B1u (∥ c)", "relative_intensity": 0, "raman_active": false, "kinetic_energy": "B 52%, O 48%", "motion": "stretches B–O"}, {"frequency_cm-1": 1194, "symmetry": "B1g", "relative_intensity": null, "raman_active": true, "kinetic_energy": "B 89%", "motion": "stretches B–O"}, {"frequency_cm-1": 1200, "symmetry": "Au", "relative_intensity": null, "raman_active": false, "kinetic_energy": "B 89%", "motion": "stretches B–O"}, {"frequency_cm-1": 1201, "symmetry": "B3u (∥ a)", "relative_intensity": 0, "raman_active": false, "kinetic_energy": "B 87%", "motion": "stretches B–O"}, {"frequency_cm-1": 1202, "symmetry": "B2g", "relative_intensity": null, "raman_active": true, "kinetic_energy": "B 87%", "motion": "stretches B–O"}, {"frequency_cm-1": 1421, "symmetry": "B3u (∥ a)", "relative_intensity": 100, "raman_active": false, "kinetic_energy": "B 73%, O 27%", "motion": "stretches B–O"}, {"frequency_cm-1": 1422, "symmetry": "Au", "relative_intensity": null, "raman_active": false, "kinetic_energy": "B 71%, O 29%", "motion": "stretches B–O"}, {"frequency_cm-1": 1423, "symmetry": "B1g", "relative_intensity": null, "raman_active": true, "kinetic_energy": "B 71%, O 29%", "motion": "stretches B–O"}, {"frequency_cm-1": 1458, "symmetry": "B3g", "relative_intensity": null, "raman_active": true, "kinetic_energy": "B 70%, O 30%", "motion": "stretches B–O"}, {"frequency_cm-1": 1461, "symmetry": "B2u (∥ b)", "relative_intensity": 4, "raman_active": false, "kinetic_energy": "B 70%, O 30%", "motion": "stretches B–O"}, {"frequency_cm-1": 1498, "symmetry": "B1u (∥ c)", "relative_intensity": 3, "raman_active": false, "kinetic_energy": "B 69%, O 30%", "motion": "stretches B–O"}, {"frequency_cm-1": 1499, "symmetry": "Ag", "relative_intensity": null, "raman_active": true, "kinetic_energy": "B 69%, O 31%", "motion": "stretches B–O"}, {"frequency_cm-1": 1604, "symmetry": "B2g", "relative_intensity": null, "raman_active": true, "kinetic_energy": "B 70%, O 30%", "motion": "stretches B–O"}]}, "structure": {"cell": {"a": 11.601, "b": 4.284, "c": 6.19}, "sites": [["Ca", "4c", 0, 0.2258, 0.25], ["B", "8d", 0.1924, 0.3287, 0.6263], ["O", "8d", 0.0864, 0.2278, 0.5906], ["O", "8d", 0.2079, 0.3482, 0.1493]], "relaxed_in": "r²SCAN", "starting_structure": "a measured one from the Crystallography Open Database"}, "ground_state": {"method": "r²SCAN", "program": "dft", "energy_above_hull_meV_per_atom": 22, "magnetic_order": "none"}, "notes_on_the_results": {"notes": ["The second strongest line, at 1162 cm⁻¹, is 85% as strong as the strongest, so a small error could make them change places.", "The Born charges, as means over directions and each element's atoms, are 2.45 for Ca, 2.18 for B and −1.70 for O. A line's dipole needn't follow from the mean Born charges, since their principal values run from 0.90 to 2.87 for B and from −2.83 to −0.76 for O.", "The remaining notes are on the crystal's structure and ground state.", "The crystal lies 22 meV per atom above another structure of this formula, a measured one (COD 9009534) in space group Pccn."]}, "run_times": {"this_property": ["r²SCAN DFPT Γ-point phonons, permittivity and Born charges with their ground state (28 atoms, 36 k-points, further k-points of its own for the field's response): 48 s on 16 vCPUs (AMD EPYC)."]}}